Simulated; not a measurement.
{"formula": "Sr2SnS4", "space_group": "Ama2", "property": "point defect", "of": {"defect": "Sn on S's site", "site": ["S", "8c", 0.0546, 0.2742, 0.1646]}, "method": {"name": "r²SCAN+rVV10 supercell at one k-point, searched from several starting structures in PBEsol, corrected for its size, and set against HSE06's band edges", "program": "VASP 6.6.1, with our DFT code for the band edges and the permittivity, and pydefect 0.10.1 for the correction"}, "notes": ["Charges from +4 to −2 were calculated, in a supercell of 56 atoms whose images lie 12.3 Å apart. There, at one mean-value k-point, away from Γ, VASP relaxed 27 defect structures with PBEsol, and then, with r²SCAN+rVV10, the best at each charge that the defect held. A relaxation stops, often at its first step in the second functional, once it is predicted to gain under 4 meV more in the first or 8 meV in the second, and that gain is counted. One that runs out of steps may have up to 50 meV left. The size correction (after Kumagai and Oba) uses a static permittivity of 10.5 to 11.2 by axis. Of two sites it is on the one that is lowest at a charge of −2, by 0.45 eV in PBEsol. Its other charges were started only there, and on another site its levels may differ.", "The remaining notes are on the crystal's structure and ground state.", "The gap in r²SCAN+rVV10 is typically 20 to 30% too narrow, by our tests."], "caution": "Some of these results are doubtful; see the notes after them.", "structure": {"cell": {"a": 9.981, "b": 10.312, "c": 7.269}, "sites": [["Sr", "4a", 0, 0, 0], ["Sr", "4b", 0.25, 0.1912, 0.4607], ["Sn", "4b", 0.25, 0.2773, 0.9725], ["S", "4b", 0.25, 0.0701, 0.8145], ["S", "4b", 0.25, 0.4396, 0.7378], ["S", "8c", 0.0546, 0.2742, 0.1646]], "relaxed_in": "r²SCAN+rVV10", "starting_structure": "a measured one from the Crystallography Open Database"}, "values": {"host_band_gap_eV": 3.61, "stable_charges": [3, 2, 0, -1, -2], "transition_levels": [{"charges": "+3/+2", "above_valence_band_eV": 0.57, "below_conduction_band_eV": 3.04}, {"charges": "+2/0", "above_valence_band_eV": 2.16, "below_conduction_band_eV": 1.45}, {"charges": "0/-1", "above_valence_band_eV": 2.5, "below_conduction_band_eV": 1.1}, {"charges": "-1/-2", "above_valence_band_eV": 3.08, "below_conduction_band_eV": 0.53}], "formation_energy_with_fermi_level_at_valence_band_top_eV": {"+4": -1.57, "+3": -1.79, "+2": -1.22, "+1": 1.07, "0": 3.09, "-1": 5.59, "-2": 8.68}, "formation_energy_with_fermi_level_in_mid_gap_eV": 2.38, "growth_for_these_energies": {"favours_the_defect": "most", "chemical_potentials_from_elements_at_0_K_eV": {"Sn": -0.42, "S": -0.65}, "in_equilibrium_with": ["the phases into which the crystal would decompose, in its place", "solid SrS from the Materials Project", "solid SrSnS₃ from the Materials Project", "solid SrSnS₂ (structure by analogy)"]}, "opposite_growth": {"chemical_potentials_from_elements_at_0_K_eV": {"Sn": -1.14, "S": -0.29}, "in_equilibrium_with": ["the phases into which the crystal would decompose, in its place", "solid SrS from the Materials Project", "solid SrSnS₃ from the Materials Project", "solid Sr₂SnS₅ (structure by analogy)"], "adds_to_formation_energy_eV": 1.08}, "unpaired_electrons": {"+3": 1, "+2": 0, "0": 0, "-1": 1, "-2": 0}, "capture_of_a_carrier": {"charge_before": 0, "captures": "hole", "zero_phonon_line_eV": 2.02, "relaxation_energy_eV": 0.66, "mean_phonon_energy_meV": 22, "huang_rhys_factor": null, "classical_barrier_to_nonradiative_capture_eV": 0.71, "emission_peak_if_radiative_eV": 1.37, "emission_width_at_300_K_eV": 0.45}}, "ground_state": {"method": "r²SCAN+rVV10", "program": "our DFT code", "energy_above_hull_meV_per_atom": 20, "magnetic_order": "none"}, "notes_on_the_results": {"notes": ["Aligned by the mean electrostatic potential, HSE06's valence-band top lies 0.39 eV below r²SCAN+rVV10's, and its conduction-band bottom 0.17 eV above r²SCAN+rVV10's, whose gap is 3.05 eV with the supercell's settings. These values leave out spin–orbit coupling, which narrows the ground state's gap by 0.02 eV. Unless it is said below, a deep level stays put while those edges move, so its depth changes by that edge's shift.", "The level (+2/0) takes more than one electron at once (negative U), and there the charge +1 lies 0.13 eV higher.", "At a charge of −2, it has 1 S at 2.55 Å, 1 Sn at 2.74 Å and 1 Sr at 3.33 Å, where S had 1 Sn at 2.40 Å and 4 Sr at 3.03 to 3.41 Å (of which 3 Sr are now 3.41 to 3.69 Å away), and lies 0.5 Å off the site, and one S atom has moved 1.3 Å towards the defect's site. At a charge of −1, with one unpaired electron and 63% of the atoms' spin on one Sn, it has 1 S at 2.50 Å, 1 Sn at 2.78 Å and 1 Sr at 3.34 Å, where S had 1 Sn at 2.40 Å and 4 Sr at 3.03 to 3.41 Å (of which 3 Sr are now 3.60 to 3.80 Å away), and lies 0.7 Å off the site, and one S atom has moved 1.3 Å towards the defect's site. At a charge of 0, it has 2 S at 2.47 to 3.00 Å, 1 Sn at 2.95 Å and 1 Sr at 3.43 Å, where S had 1 Sn at 2.40 Å and 4 Sr at 3.03 to 3.41 Å (of which 3 Sr are now 3.98 to 4.53 Å away), and lies 1.8 Å off the site, and one S atom has moved 1.2 Å towards the defect's site. At a charge of +2, it has 3 S at 2.60 to 2.74 Å and 1 Sr at 3.60 Å, where S had 1 Sn at 2.40 Å and 4 Sr at 3.03 to 3.41 Å (of which 3 Sr are now 3.91 to 5.28 Å away and 1 Sn is now 3.39 Å away), and lies 2.5 Å off the site, and one Sr atom has moved 0.8 Å away from the defect's site. At a charge of +3, with one unpaired electron and 68% of the atoms' spin on one Sn and two S, it has 3 S at 2.54 to 2.70 Å, where S had 1 Sn at 2.40 Å and 4 Sr at 3.03 to 3.41 Å (of which 4 Sr are now 3.60 to 5.37 Å away and 1 Sn is now 3.60 Å away), and lies 2.6 Å off the site, and one Sr atom has moved 0.8 Å away from the defect's site.", "At a charge of +4 it or the atoms near it can rearrange, but the best such structure that was found misses being stable by 0.23 eV where it comes nearest: it has 3 S at 2.52 to 2.69 Å, where S had 1 Sn at 2.40 Å and 4 Sr at 3.03 to 3.41 Å (of which 4 Sr are now 3.40 to 4.54 Å away and 1 Sn is now 3.30 Å away), and lies 1.4 Å off the site, and one Sr atom has moved 2.5 Å away from the defect's site.", "These energies put the crystal 20 meV per atom above its competing phases of other formulas, which is within the functional's error, so it is taken as level with them, which narrows the chemical potentials' range or fixes them.", "At a charge of 0 the defect can capture a hole from the valence-band top, which frees 2.02 eV. The atoms then move, by 10.5 amu^½ Å in mass-weighted distance, and give 0.66 eV to phonons, so the emission peaks at 1.37 eV. Of that relaxation, 0.12 eV is the correction for the cell's size, mostly for the ions' polarisation beyond it. The motion and its forces are only those within the cell. By the forces that set off that motion, the phonons' mean energy is 22 meV, and so the Huang–Rhys factor is 30. That makes the band 0.28 eV wide at half its height in the cold, and 0.45 eV at 300 K. The two states' parabolas cross 0.71 eV up, which is the classical barrier to capture without light. Any error in HSE06's gap passes into these energies. This capture is at the level (+1/0), 2.02 eV above the valence-band top and 1.59 eV below the conduction-band bottom. That isn't among the levels above, since the state at a charge of +1 misses being stable by 0.13 eV where it comes nearest. In that state, with one unpaired electron and 77% of the atoms' spin on one Sn and three S, it has 3 S at 2.53 to 2.76 Å and 1 Sr at 3.47 Å, where S had 1 Sn at 2.40 Å and 4 Sr at 3.03 to 3.41 Å (of which 3 Sr are now 3.87 to 5.06 Å away and 1 Sn is now 3.31 Å away), and lies 2.3 Å off the site, and one S atom has moved 0.9 Å towards the defect's site. Stiff modes rule the phonons' mean energy, and far softer ones the atoms' motion, so that Huang–Rhys factor can't be trusted. The hole is taken from its band's edge, though by this method it first traps itself in this crystal, by 0.26 eV, which would lower the zero-phonon line by as much. In our tests in GaN, this method's emission peaks were 0.15 to 0.9 eV too low.", "It didn't settle on every site, so a lower one may have been missed.", "With the Fermi level less than 0.61 eV above the valence-band top its energy is below zero, so it would form until it had pushed the Fermi level back.", "The size correction reaches 2.7 eV, so the energy at a charge of +4 and +3 is less sure. By this method, the last electron at a charge of −2 is bound hardly more deeply, if at all, than one that traps itself in the perfect crystal, which gains 0.57 eV with its self-interaction avoided. So it may belong or pass to the host, and that charge may not be stable. At a charge of +2 and +3 it has moved so far that it is really an interstitial beside a vacancy. Only the nearest neighbours are listed, so longer bonds may be left out. HSE06 often makes so wide a gap too narrow, by a few tenths of an eV or, in the widest, by over 2 eV, so levels may lie further from one edge or both than is given, and one just inside the true gap may be missed. The edges' error also passes into the formation energies of charged states, and of those with a shallow or localised carrier."], "on_the_method": {"known_error": "This sort of defect wasn't checked systematically, but donors' levels deeper than 0.1 eV were 0.4 eV from measured ones on average, and anion vacancies' 0.6 eV; formation energies were 0.5 eV off for Schottky and Frenkel pairs, nearly all in halides, and a like calculation of neutral oxygen vacancies was 0.8 eV off."}}, "run_times": {"this_property": ["Our DFT code, r²SCAN single point, 2 runs (14 atoms): 14 s (32 k-points) and 26 s (108 k-points) on 4 vCPUs (AMD EPYC).", "Our DFT code, r²SCAN single point with band energies (14 atoms, 32 k-points, bands at 55 k-points): 16 s on 16 vCPUs (AMD EPYC).", "Our DFT code, r²SCAN single point with band energies (14 atoms, 32 k-points, bands at 15 k-points): 21 s on 4 vCPUs (AMD EPYC).", "Our DFT code, HSE06 single point with band energies (14 atoms, 18 k-points, bands at 2 k-points): 54 s on 16 vCPUs (AMD EPYC).", "Our DFT code, r²SCAN single point with band energies (14 atoms, 63 k-points, bands at 4 k-points): 15 s on 4 vCPUs (AMD EPYC).", "Our DFT code, r²SCAN DFPT Γ-point phonons, permittivity and Born charges with their ground state (14 atoms, 32 k-points, further k-points of its own for the field's response): 35 s on 16 vCPUs (AMD EPYC).", "pydefect, finite-size charge corrections, 30 runs: 2 to 3 s each on 4 vCPUs (AMD EPYC), summing to 65 s.", "Its runs, timed or not, include those on the perfect crystal, and any on an element, but not those behind its hull of competing phases."]}}